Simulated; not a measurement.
{"formula": "Ba2Mg12Au7", "space_group": "P-6", "property": "orbital make-up of the electronic states", "method": {"name": "r²SCAN, with Löwdin's projections of the states", "program": "our DFT code", "known_error": "In our tests on 61 crystals, our DFT code and VASP agreed within 0.05 eV on a centre and 1 point on a share nine times in ten, but another choice of orbitals often changes a share by 10 to 60% of itself, and typically moves a centre by 0.1 eV, or by 0.3 for an early metal's d and 0.7 for a metal's p."}, "notes": ["Our DFT code projects the states on free atoms' orbitals, made orthogonal by Löwdin's method, and our own script averages over energy, so counts and shares are approximate.", "A shell's centre is the mean energy of the middle 80% of its filled states, over all its element's atoms, and its marks are the means around their 10% and 90% points. Its count includes its share of the bonds, so a formally empty shell has one too.", "Energies are from the Fermi level, and states are counted down to −12 eV, or −17 for Ba 5p. A shell may have gaps between its marks, so its centre is a mean and needn't be a level. Weight in a distant band can pull a mark far out, and the centre too.", "Densities of states are of both spins, and are converged to about 5%, except beside narrow peaks and in dips. Those at the Fermi level are averaged over about 0.1 eV, so beside a steep edge they take in its tail.", "The empty d shell of Ba is projected on for the shares, and not for the counts.", "The d shell of Ba is wide enough to take in part of the neighbours' states, so its weight at the Fermi level can be too high.", "These states are calculated without spin–orbit coupling, which would split Au 5d and Ba 5p."], "caution": "Some of these results are doubtful; see the notes after them.", "structure": {"cell": {"a": 11.18, "c": 4.323}, "sites": [["Ba", "1a", 0, 0, 0], ["Ba", "1d", "1/3", "2/3", 0.5], ["Mg", "3j", 0.1015, 0.386, 0], ["Mg", "3j", 0.3923, 0.209, 0], ["Mg", "3k", 0.0458, 0.758, 0.5], ["Mg", "3k", 0.5472, 0.1194, 0.5], ["Au", "1e", "2/3", "1/3", 0], ["Au", "3j", 0.0653, 0.6136, 0], ["Au", "3k", 0.2605, 0.0391, 0.5]], "relaxed_in": "r²SCAN", "starting_structure": "a calculated one from the Alexandria database"}, "values": {"filled_shells": {"Ba 5p": {"electrons_per_atom": 6.0, "centre_eV": -13.77, "lower_mark_eV": -13.9, "upper_mark_eV": -13.6}, "Au 5d": {"electrons_per_atom": 9.8, "centre_eV": -5.02, "lower_mark_eV": -5.5, "upper_mark_eV": -4.6}}, "states_at_the_fermi_level_per_eV_per_atom": 0.44, "mean_states_per_eV_per_atom_in_ranges_from_the_fermi_level": {"−1.5 to 0 eV": 0.35, "−0.3 to 0 eV": 0.41, "0 to 0.3 eV": 0.46, "0 to 1.5 eV": 0.42}, "shares_at_the_fermi_level_percent": {"Ba 5d": 22, "Au 5d": 3, "the rest": 75}, "states_at_the_fermi_level_per_eV_per_atom_of_its_element": {"Ba 5d": 1.0, "Au 5d": 0.046}}, "ground_state": {"method": "r²SCAN", "program": "our DFT code", "energy_above_hull_meV_per_atom": 0, "magnetic_order": "none"}, "notes_on_the_results": {"notes": ["Within 1.5 eV of the Fermi level the density of states, per eV and atom and averaged over about 0.1 eV, is highest (0.47) at +0.20 eV. Within 1.5 eV of the Fermi level it is lowest (0.25) at −1.10 eV.", "The rest of the states lies in shells that aren't named, such as most elements' outer s, or in no orbital, as between the atoms. At the Fermi level it is so large that the named shells are a poor description. Most metals' empty p shells aren't projected on, so their neighbours' counts and shares take in part of that weight."]}, "run_times": {"this_property": ["Our DFT code, r²SCAN single point with density of states, 2 runs (21 atoms, 128 k-points, 735-point k-mesh for the density of states): 67 to 76 s each on 16 vCPUs (AMD EPYC).", "Of these, the runs added for the analysis of the shells (methods run: r²SCAN) used 20 vCPU-minutes.", "Of these, the runs added for the analysis of the Fermi level (methods run: r²SCAN) used 18 vCPU-minutes.", "A calculation may also rest on runs that weren't added for it."]}}